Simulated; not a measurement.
{"formula": "CuCrF5", "space_group": "C2/m", "property": "phonon spectrum", "method": {"name": "harmonic phonons by finite displacements in r²SCAN+U", "program": "Our DFT code for the forces and phonopy 4.13 for the interpolation, with our own scripts for the force constants and sums", "known_error": "In our tests of r²SCAN, 11 of 136 crystals with a measured structure had an imaginary mode, and in 7 crystals whose lowest mode was at 20i to 73i cm⁻¹, VASP's lay within 9 cm⁻¹ of it."}, "notes": ["The force constants are from frozen waves at 6 distinct wavevectors, on a superlattice that is at least 7 Å across.", "The LO–TO splitting is from Born charges and ε∞ found by perturbation theory in our DFT code with PBEsol+U, on the crystal as relaxed in PBEsol+U, with a U of 2.8 eV on Cr and 7 eV on Cu, so the longitudinal modes and the highest frequency are less sure than the rest.", "The optical frequencies at Γ are without the shift of the longitudinal modes.", "The zone's boundary is listed only where a wave doubles the cell.", "The dispersion's lines are in the reciprocal axes of the conventional cell, and run from Γ up to the wave that doubles the primitive cell. A point with * is interpolated, which is least sure for the lowest branches, and can make a real mode imaginary. At ζ = 0 the longitudinal modes have their shift for that direction. On a superlattice under 10 Å across, a low mode with * can be off by half or more, as one was in our test of HfVGe.", "A negative frequency is an imaginary one.", "Wavevectors q are in the reciprocal axes of the conventional cell.", "The remaining notes are on the crystal's structure and ground state.", "r²SCAN+U can choose the wrong magnetic order, or give one to a crystal that really has none."], "caution": "Some of these results are doubtful; see the notes after them.", "values": {"has_imaginary_modes": true, "most_imaginary_frequency_cm-1": -69, "most_imaginary_at": "q = (1, 0, 1/2)", "highest_frequency_cm-1": 730, "optical_frequencies_at_gamma_cm-1": [-55, 117, 145, 166, 206, 209, 218, 257, 268, 269, 284, 383, 417, 482, 515, 585, 588, 623], "highest_longitudinal_frequency_at_gamma_cm-1": 730, "frequencies_at_zone_boundary_cm-1": {"q = (1, 0, 1/2)": [-69, 82, 108, 134, 142, 145, 146, 203, 205, 213, 254, 263, 300, 391, 410, 461, 490, 546, 585, 587, 671], "q = (0, 0, 1/2)": [-59, 38, 78, 78, 97, 110, 180, 214, 221, 242, 243, 277, 309, 382, 405, 460, 470, 546, 584, 590, 673], "q = (1/2, 1/2, 1/2)": [-53, 45, 104, 108, 128, 140, 204, 206, 226, 239, 248, 271, 304, 340, 381, 452, 493, 526, 586, 619, 683], "q = (1, 0, 0)": [55, 90, 99, 109, 109, 158, 166, 180, 217, 217, 218, 227, 283, 288, 420, 422, 515, 539, 587, 588, 635], "q = (1/2, 1/2, 0)": [69, 84, 101, 109, 156, 158, 179, 190, 193, 225, 228, 274, 287, 322, 332, 360, 514, 522, 588, 647, 666]}, "dispersion_cm-1": {"(ζ, 0, 0)": {"ζ = 0": [-55, 0, 0, 0, 128, 145, 166, 206, 217, 232, 257, 268, 269, 284, 383, 418, 482, 585, 587, 623, 624], "ζ = 1/4*": [-13, 40, 52, 71, 126, 144, 166, 206, 214, 224, 255, 263, 270, 301, 390, 391, 493, 586, 587, 605, 641], "ζ = 1/2*": [68, 70, 95, 108, 127, 143, 160, 196, 208, 217, 247, 249, 280, 332, 349, 405, 503, 584, 587, 589, 648], "ζ = 3/4*": [70, 85, 95, 119, 132, 151, 152, 181, 211, 221, 229, 232, 287, 299, 394, 416, 509, 560, 587, 588, 641], "ζ = 1": [55, 90, 99, 109, 109, 158, 166, 180, 217, 217, 218, 227, 283, 288, 420, 422, 515, 539, 587, 588, 635]}, "(0, ζ, 0)": {"ζ = 0": [-55, 0, 0, 0, 117, 145, 166, 206, 209, 218, 268, 269, 277, 284, 385, 417, 482, 515, 588, 623, 730], "ζ = 1/4*": [-30, 10, 36, 93, 108, 151, 166, 204, 207, 217, 255, 278, 279, 285, 355, 417, 489, 515, 588, 625, 722], "ζ = 1/2*": [19, 59, 76, 100, 157, 162, 165, 196, 199, 218, 240, 264, 282, 284, 333, 419, 504, 515, 588, 621, 697], "ζ = 3/4*": [42, 82, 97, 105, 146, 158, 163, 186, 209, 220, 225, 229, 283, 287, 384, 421, 515, 524, 588, 603, 659], "ζ = 1": [55, 90, 99, 109, 109, 158, 166, 180, 217, 217, 218, 227, 283, 288, 420, 422, 515, 539, 587, 588, 635]}, "(0, 0, ζ)": {"ζ = 0": [-55, 0, 0, 0, 134, 145, 168, 206, 209, 223, 257, 269, 277, 284, 383, 433, 482, 516, 585, 623, 688], "ζ = 1/8*": [-53, 21, 36, 68, 131, 145, 167, 210, 211, 226, 255, 269, 280, 298, 383, 434, 477, 521, 585, 620, 688], "ζ = 1/4*": [-47, 38, 64, 88, 102, 143, 174, 212, 218, 230, 250, 272, 304, 337, 383, 437, 469, 531, 585, 610, 685], "ζ = 3/8*": [-51, 40, 77, 80, 94, 122, 179, 214, 220, 237, 245, 275, 309, 382, 390, 453, 463, 541, 584, 598, 678], "ζ = 1/2": [-59, 38, 78, 78, 97, 110, 180, 214, 221, 242, 243, 277, 309, 382, 405, 460, 470, 546, 584, 590, 673]}}, "density_of_states": {"bin_width_cm-1": 40, "percent_of_modes": [1, 6, 9, 10, 7, 13, 9, 5, 4, 5, 3, 2, 4, 4, 5, 4, 4, 1, 0], "percent_imaginary": 1.8}, "mean_frequency_cm-1": null, "zero_point_energy_meV_per_atom": null, "vibrational_entropy_J_per_K_mol_atoms": null, "isochoric_heat_capacity_J_per_K_mol_atoms": null}, "structure": {"cell": {"a": 6.925, "b": 7.524, "c": 3.792, "beta": 114.24}, "sites": [["Cu", "2a", 0, 0, 0], ["Cr", "2b", 0, 0.5, 0], ["F", "2d", 0, 0.5, 0.5], ["F", "4g", 0, 0.2477, 0], ["F", "4i", 0.1976, 0, 0.7659]], "relaxed_in": "r²SCAN+U (U = 1 eV on Cr)", "starting_structure": "a calculated one from the Alexandria database"}, "ground_state": {"method": "r²SCAN+U", "program": "our DFT code", "energy_above_hull_meV_per_atom": 37, "magnetic_order": "antiferromagnetic"}, "notes_on_the_results": {"notes": ["There are imaginary modes at 4 of the 6 wavevectors that were calculated. The lowest calculated mode is 69i cm⁻¹ at q = (1, 0, 1/2). It has 100% of its kinetic energy on F. F moves furthest. So the crystal would distort at 0 K, unless zero-point motion prevents it. Heat can make such a structure stable, which harmonic phonons can't show.", "The sums over the modes don't count as values, since they need every mode to be real. With every imaginary mode, which is 1.8% of all, taken as a real one of the same size, the sums over the zone give a mean frequency of 297 cm⁻¹, a zero-point energy of 55.3 meV per atom, and at 298 K an entropy of 24.7 and a heat capacity of 20.4 J/(K·mol of atoms).", "The forces are those of its calculated antiferromagnetic order at 0 K.", "The remaining notes are on the crystal's structure and ground state.", "The crystal's relaxation began in space group Immm with 7 atoms in the primitive cell, and didn't keep that symmetry.", "The crystal has moments on Cu, which has no U, and in our tests on such compounds the gap in r²SCAN+U was typically a third of HSE06's."]}, "run_times": {"this_property": ["Our DFT code, r²SCAN+U single point, 71 runs (spin-polarised): from 12 s (14 atoms, 128 k-points) to 84 s (28 atoms, 64 k-points) on 16 vCPUs (Intel Xeon), summing to 36 min.", "Our DFT code, PBEsol+U single point, 4 runs (14 atoms, spin-polarised): from 8 s (32 k-points, light settings) to 11 s (45 k-points) on 4 vCPUs (Intel Xeon), summing to 38 s.", "Our DFT code, PBEsol+U single point (14 atoms, 243 k-points, spin-polarised): 12 s on 16 vCPUs (Intel Xeon).", "Our DFT code, PBEsol+U search for the lowest filling of the orbitals, 2 runs (14 atoms, 18 k-points, spin-polarised, light settings): 7 to 22 s each on 4 vCPUs (Intel Xeon).", "Our DFT code, PBEsol+U relaxation (14 atoms, 45 k-points, spin-polarised, 5 steps): 11 s on 16 vCPUs (Intel Xeon).", "Our DFT code, PBEsol+U single point with band energies, 2 runs (14 atoms, 243 k-points, spin-polarised): 17 s (bands at 5 k-points) and 24 s (bands at 110 k-points) on 16 vCPUs (Intel Xeon).", "Our DFT code, PBEsol+U DFPT permittivity and Born charges with their ground state (14 atoms, 100 k-points, further k-points of its own for the field's response, spin-polarised): 53 s on 16 vCPUs (Intel Xeon).", "phonopy, phonon spectrum and thermal properties from given force constants (7 atoms): 3 s on 4 vCPUs (AMD EPYC).", "phonopy, phonon density of states from given force constants (7 atoms): 2 s on 4 vCPUs (AMD EPYC).", "phonopy, phonon dispersion from given force constants (7 atoms): 2 s on 4 vCPUs (AMD EPYC).", "Together these used 10 vCPU-hours."]}}